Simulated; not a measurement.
{"formula": "In4Se3", "space_group": "Pnnm", "property": "sound speeds, the Debye temperature, and rough estimates of the thermal conductivity", "method": {"name": "Christoffel's equation for sound, starting from the crystal as relaxed in r²SCAN+rVV10", "program": "dft", "run_in": "r²SCAN+rVV10", "by_quantity": ["Debye temperature, longitudinal speed of sound, transverse speed of sound: r²SCAN+rVV10, from the elastic constants"], "in_general": "The elastic constants, from strained cells in the ground state's own method, give the speeds and the Debye temperature. Cahill's model gives the conductivity of a glass, and Slack's formula a rough one for the crystal, with no scattering calculated and the anharmonicity guessed from Poisson's ratio. In our test on 51 measured crystals, with r²SCAN's elastic constants, Slack's was typically off by a factor of 2.6, either way. The ground state's own program gives the stresses. Our own scripts fit the elastic constants to them, and apply the published formulas."}, "values": {"longitudinal_sound_speed_of_a_polycrystal_in_km/s": 3.13, "shear_sound_speed_of_a_polycrystal_in_km/s": 1.75, "Debye_mean_of_the_sound_speeds_in_km/s": 1.93, "highest_sound_speed_in_any_direction_in_km/s": 3.52, "lowest_sound_speed_in_any_direction_in_km/s": 1.3, "acoustic_impedance_of_a_polycrystal_in_MRayl": 18.7, "Debye_temperature_from_the_elastic_constants_in_K": 190, "least_lattice_thermal_conductivity_at_300_K_by_Cahill's_model_in_W/(m_K)": 0.39, "lattice_thermal_conductivity_at_300_K_by_Slack's_formula_in_W/(m_K)": 0.9}, "structure": {"cell": {"a": 12.369, "b": 15.302, "c": 4.099}, "sites": [["In", "4g", 0.0251, 0.1865, 0], ["In", "4g", 0.1048, 0.4253, 0], ["In", "4g", 0.1434, 0.0327, 0], ["In", "4g", 0.1607, 0.7099, 0], ["Se", "4g", 0.3432, 0.4241, 0], ["Se", "4g", 0.3484, 0.0957, 0], ["Se", "4g", 0.3609, 0.7704, 0]], "relaxed_in": "r²SCAN+rVV10", "starting_structure": "a calculated one from the Materials Project"}, "notes_on_the_results": {"notes": ["Sound, from the elastic constants by the DFT code's r²SCAN+rVV10: in a polycrystal 3.13 km/s lengthwise and 1.75 in shear, from a bulk modulus of 34.0 GPa, a shear modulus of 18.4 GPa and a density of 5.96 g/cm³. Its acoustic impedance is 18.7 MRayl.", "The three waves' speeds in km/s are 3.34, 1.77 and 1.71 along a; 2.58, 2.17 and 1.77 along b; 3.37, 2.17 and 1.71 along c. Over all directions they range from 1.30 to 3.52.", "Debye temperature: 190 K, from a mean speed of 1.93 km/s, which is over the single crystal's directions and weights the slowest waves most.", "Cahill's model gives 0.39 W/(m K) at 300 K for the conductivity that its lattice would have as a glass, which is roughly the least that it could have.", "Slack's formula gives 0.91 W/(m K) at 300 K, for 28 atoms in the primitive cell and a Grüneisen parameter of 1.61, which is only guessed from Poisson's ratio, 0.27. No scattering of phonons was calculated."]}, "run_times": {"this_calculation": ["r²SCAN+rVV10 relaxation in a fixed cell for the elastic constants, 4 runs (28 atoms, 300 k-points): from 4.9 min (3 steps) to 12 min (8 steps) on 16 vCPUs (AMD EPYC), summing to 35 min.", "r²SCAN+rVV10 relaxation in a fixed cell for the elastic constants, 3 runs (28 atoms, 300 k-points, 6 steps): 59 to 63 s each on one H100 GPU, summing to 3.0 min.", "r²SCAN+rVV10 single point for the elastic constants (28 atoms, 300 k-points): 58 s on 16 vCPUs (AMD EPYC).", "Together these used 9.7 vCPU-hours and 3.0 min of an H100."]}}